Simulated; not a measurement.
{"formula": "BaGa2O4", "space_group": "P6_322", "property": "large polarons", "method": {"name": "r²SCAN, by Fröhlich's model and Feynman's solution of it, from the band masses, the Born charges and the vibrations at Γ", "program": "dft", "known_error": "In our tests on six simple semiconductors and halides, the electrons' coupling lay within 20% of the value that follows from measurements in five (listed by Devreese, arXiv:cond-mat/0004497) and was half of it in CuCl (whose measured phonon we took from memory), and holes, edges of d or f bands and compounds of Pb, Bi or Po weren't tested."}, "notes": ["Masses are in electron masses, at the polar phonons' energy from each band edge, and α is the Fröhlich coupling. The model leaves out short-range forces, which can trap a carrier whatever its α.", "The remaining notes are on the crystal's structure and ground state.", "The gap in r²SCAN is typically 20 to 30% too narrow, by our tests."], "caution": "Some of these results are doubtful; see the notes after them.", "values": {"electron_frohlich_coupling": null, "electron_polaron_binding_meV": null, "electron_polaron_mass_m_e": null, "hole_frohlich_coupling": null, "hole_polaron_binding_meV": null, "hole_polaron_mass_m_e": null, "mean_longitudinal_polar_phonon_meV": null}, "structure": {"cell": {"a": 5.311, "c": 9.127}, "sites": [["Ba", "2b", 0, 0, 0.25], ["Ga", "4f", "1/3", "2/3", 0.0502], ["O", "2c", "1/3", "2/3", 0.25], ["O", "6g", 0.3314, 0, 0]], "relaxed_in": "r²SCAN", "starting_structure": "a calculated one from the Open Quantum Materials Database"}, "ground_state": {"method": "r²SCAN", "program": "dft", "energy_above_hull_meV_per_atom": 29, "magnetic_order": "none"}, "notes_on_the_results": {"notes": ["A vibration at Γ is imaginary, at 78i cm⁻¹, so the crystal would distort. That vibration's kinetic energy is 95% O.", "ε∞ is 3.21. What follows is for the undistorted crystal, and leaves out any vibration that stays imaginary with the long wave's own field. By the others, 1/ε∞ − 1/ε₀, as a mean over directions, is 0.222. The longitudinal polar modes that screen most lie between 16 and 95 meV. One mean stands for them only roughly. Of all this, only ε∞ counts as a value.", "Electrons, at Γ: the conductivity mass is 0.38, and α uses ⟨√m⟩² = 0.38. Summed over the polar modes, α is 2.59, and with a mean phonon of 43 meV the length √(ħ/2mω) is 15.1 Å. The polaron is bound by 116 meV, and its mass is 0.65. None of these numbers for the electrons counts as a value, since the crystal would distort.", "Holes, at Γ: the conductivity mass is 2.0, and α uses ⟨√m⟩² = 2.2. Summed over the polar modes, α is 6.09, and with a mean phonon of 43 meV the length √(ħ/2mω) is 6.4 Å. The polaron is bound by 296 meV, and its mass is 75. With the band's anisotropy, the coupling is taken to add to the polaron's mass as α = 8.24 would in a round band. By direction and band, the masses run from about 0.44 to 3.4 or more, so one mass stands for them only roughly. The polaron's binding and mass are unsure, since so strongly coupled a carrier may well trap itself and hop, which a large polaron's model doesn't describe. None of these numbers for the holes counts as a value, since the crystal would distort, and since in r²SCAN another valley at M, or a flat stretch of the band, lies within 0.05 eV of their edge, and the model leaves that out.", "The remaining notes are on the crystal's structure and ground state.", "The crystal lies 29 meV per atom above another structure of this formula, one built by analogy with a form of BaFe₂O₄, in space group Cmc2_1."]}, "run_times": {"this_property": ["r²SCAN DFPT Γ-point phonons, permittivity and Born charges with their ground state (14 atoms, 75 k-points, further k-points of its own for the field's response): 34 s on 16 vCPUs (AMD EPYC).", "r²SCAN single point with band energies, 4 runs (14 atoms, 75 k-points): from 14 s (bands at 31 k-points) to 25 s (bands at 42 k-points) on 4 vCPUs (AMD EPYC), summing to 72 s.", "Together these used 14 vCPU-minutes."]}}